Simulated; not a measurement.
{"material": "Hf0.5Zr0.5O2 with Zn on 9.38% of the cation sites and compensating vacancies on 4.69% of the O sites, stress-free", "wanted": "its permittivity, stiffness and piezoelectric constants", "series": ["Hf0.5Zr0.5O2 with 3 X on cation sites and 3 anion vacancies, in a cell of 32 formula units, stress-free: the element X changes", "Hf0.5Zr0.5O2 with n Zn on cation sites and n anion vacancies, in a cell of 32 formula units, stress-free: the number n changes", "Fluorite oxides with 3 Zn on cation sites and 3 anion vacancies, in a cell of 32 formula units, stress-free: the host changes"], "method": "Plane-wave PAW DFT in our DFT code, at 0 K, in a neutral periodic cell of 32 formula units, Zr15Hf14Zn3O61, with a smooth cutoff centred at 570 eV (510 in HSE06). Structures were searched with the learned potential PET-MAD, and relaxed on the forces of r²SCAN+rVV10. The cations are in one fixed quasi-random arrangement. Vacancies and guest anions are on the lowest sites that a search of each stress-free phase found. The search for the tetragonal phase leans against forms in which Hf and Zr lose their eighth bond, so such a form can lie lower. The cell's edges are relaxed and its angles held, but for the monoclinic one. Values in r²SCAN, PBEsol, LDA and HSE06 are each relaxed again in that functional, on its own lattice. Gaps are between the last filled and the first empty level on four k-points that include Γ, after a search for lower electronic states. Optical permittivities and Born charges are by perturbation theory, on k-points that our DFT code refines. The ions' harmonic response, the stiffness and the Berry phases are by finite differences on the k-point (¼, ¼, ¼), and in HSE06 on those four points.", "definitions": "Permittivities are relative and at fixed strain, stiffnesses are at fixed field, and piezoelectric constants are the proper ones. All are those of one domain, with no part from moving walls, hopping defects or a change of phase. Axes 1, 2 and 3 are x, y and z, which lie along or near each cell's a, b and c. In the polar phase a is the long axis, and c points along the polarisation as counted from the fluorite structure. The tetragonal phase has a cell like the fluorite's, and its fourfold axis is that of its largest shift, which is usually a. d33f is along c, with the plane across it clamped. A mean is a third of the trace. The effective polar frequency is that at which one vibration with all the Born charges' strength would give the ions' part of the permittivity. The shifts are means along axis 3, for a field or a strain along it, and linearity is tested only there. Coordinations are Hoppe's effective ones.", "known_errors": ["Mean errors of r²SCAN+rVV10 against measurements at room temperature, with marks that were set beforehand: monoclinic and polar fluorites' static permittivity, 17% on 4 values (mark 25%); bulk yttria-stabilised zirconia's static permittivity, 21% on 4 values (mark 20%) and 44% on 1 change with doping, which misses; doped tetragonal and cubic films' static permittivity, 41% on 6 values (mark 25%), which misses; yttria-stabilised zirconia's optical permittivity, 9% on 1 value (mark 10%).", "For HfO2 and its alloys alone, the sizes were off by these amounts: static permittivity −31 to +145% (8 values).", "For ZrO2 and its alloys alone, the sizes were off by these amounts: static permittivity −11 to +27% (6 values); optical permittivity +9% (1 value).", "Laboratories differ by up to about half on these permittivities. Stiffnesses, piezoelectric constants, strained films and uncompensated vacancies weren't checked against measurements.", "Against denser k-meshes, in one or two doped cells, the semilocal permittivities, stiffnesses and e33 moved by 0.2% at most, and the shears' e by under 2%, but the one k-point splits tetragonal HfO2's two equal principal values by up to 6%.", "In 16 polar cells VASP, along our DFT code's patterns of shifts, differed on average by 2.9% in the ions' part of ε33, 3.7% in e33 and 0.6% in C33.", "In 3 doped hafnias, the standard deviation between two or three quasi-random arrangements was 0 to 2% in the monoclinic phase's mean static permittivity, 1 to 5% in the polar one's, 18 to 39% in the tetragonal one's and 7 to 43% in e33.", "In 5 doped zirconias, the standard deviation between two or three quasi-random arrangements was 0 to 1% in the monoclinic phase's mean static permittivity, 1 to 10% in the polar one's, 2 to 7% in the tetragonal one's and 3 to 32% in e33."], "doubts": ["Some of these results are doubtful; see the notes after them."], "phases": {"polar orthorhombic (Pca2₁)": {"mean_static_permittivity": {"r²SCAN+rVV10": 24.8, "r²SCAN": 25.1, "PBEsol": 25.9, "LDA": 25.6, "HSE06": 24.5}, "static_permittivity_11_22_33": {"r²SCAN+rVV10": [21.3, 24.9, 28.3], "r²SCAN": [21.3, 25.7, 28.2], "PBEsol": [21.9, 26.5, 29.1], "LDA": [21.3, 25.3, 30.3], "HSE06": [20.6, 24.9, 28.0]}, "mean_optical_permittivity": {"r²SCAN+rVV10": 4.79, "r²SCAN": 4.76, "PBEsol": 5.21, "LDA": 5.22, "HSE06": 4.44}, "e33_C_per_m2": {"r²SCAN+rVV10": -0.75, "r²SCAN": -0.76, "PBEsol": -0.91, "LDA": -1.13, "HSE06": -0.72}, "e31_C_per_m2": {"r²SCAN+rVV10": 0.03, "r²SCAN": -0.39, "PBEsol": -0.17, "LDA": 0.41, "HSE06": -0.41}, "e32_C_per_m2": {"r²SCAN+rVV10": -0.93, "r²SCAN": -1.02, "PBEsol": -1.1, "LDA": -1.25, "HSE06": -1.06}, "e15_C_per_m2": {"r²SCAN+rVV10": 0.14, "r²SCAN": 0.11, "PBEsol": 0.19, "LDA": 0.43, "HSE06": 0.12}, "e24_C_per_m2": {"r²SCAN+rVV10": 0.7, "r²SCAN": 0.7, "PBEsol": 0.77, "LDA": 0.89, "HSE06": 0.64}, "d33_pm_per_V": {"r²SCAN+rVV10": -1.6, "r²SCAN": -1.3, "PBEsol": -2.0, "LDA": -3.1, "HSE06": -1.2}, "d31_pm_per_V": {"r²SCAN+rVV10": 2.0, "r²SCAN": 0.3, "PBEsol": 1.6, "LDA": 5.4, "HSE06": 0.2}, "d32_pm_per_V": {"r²SCAN+rVV10": -2.7, "r²SCAN": -2.5, "PBEsol": -3.1, "LDA": -4.7, "HSE06": -2.6}, "d15_pm_per_V": {"r²SCAN+rVV10": 2.5, "r²SCAN": 2.1, "PBEsol": 3.8, "LDA": 9.9, "HSE06": 2.3}, "d24_pm_per_V": {"r²SCAN+rVV10": 11.4, "r²SCAN": 11.2, "PBEsol": 13.0, "LDA": 17.1, "HSE06": 10.0}, "d33f_pm_per_V": {"r²SCAN+rVV10": -2.1, "r²SCAN": -2.11, "PBEsol": -2.63, "LDA": -3.08, "HSE06": -1.94}, "C11_C22_C33_GPa": {"r²SCAN+rVV10": [328, 355, 352], "r²SCAN": [324, 355, 356], "PBEsol": [322, 339, 340], "LDA": [337, 355, 353], "HSE06": [323, 363, 366]}, "C23_C13_C12_GPa": {"r²SCAN+rVV10": [118, 100, 132], "r²SCAN": [120, 100, 129], "PBEsol": [117, 104, 132], "LDA": [123, 114, 146], "HSE06": [120, 98, 127]}, "C44_C55_C66_GPa": {"r²SCAN+rVV10": [67, 68, 77], "r²SCAN": [67, 66, 81], "PBEsol": [65, 63, 83], "LDA": [66, 61, 88], "HSE06": [70, 64, 81]}, "Hill_bulk_and_shear_moduli_GPa": {"r²SCAN+rVV10": [191, 85], "r²SCAN": [191, 85], "PBEsol": [189, 82], "LDA": [199, 82], "HSE06": [193, 86]}, "gap_eV": {"r²SCAN+rVV10": 3.84, "r²SCAN": 3.92, "PBEsol": 3.4, "LDA": 3.37, "HSE06": 5.08}, "lattice_constants_A": {"r²SCAN+rVV10": [5.206, 5.041, 5.073], "r²SCAN": [5.223, 5.053, 5.088], "PBEsol": [5.2, 5.036, 5.068], "LDA": [5.152, 4.998, 5.025], "HSE06": [5.214, 5.05, 5.084]}, "what_explains_them_in_r²SCAN+rVV10": {"volume_per_cation_site_A3": 33.29, "density_g_per_cm3": 7.856, "by_element": {"Zn": {"coordination": 4.9, "bond_A": 2.076, "bader_charge_e": 1.37, "mean_born_charge_e": 2.45, "shift_against_O_pm_per_MV_per_cm": 6.21, "shift_against_O_pm_per_percent_of_strain": 9.24}, "Hf": {"coordination": 6.4, "bond_A": 2.115, "bader_charge_e": 2.71, "mean_born_charge_e": 5.14, "shift_against_O_pm_per_MV_per_cm": 0.89, "shift_against_O_pm_per_percent_of_strain": -1.09}, "Zr": {"coordination": 6.6, "bond_A": 2.14, "bader_charge_e": 2.69, "mean_born_charge_e": 5.29, "shift_against_O_pm_per_MV_per_cm": 1.58, "shift_against_O_pm_per_percent_of_strain": 0.51}, "O": {"coordination": 3.4, "bond_A": 2.124, "bader_charge_e": -1.35, "mean_born_charge_e": -2.6}}, "largest_shear_stress_that_the_held_shape_leaves_GPa": 2.0, "anions'_mean_polar_shift_A": 0.242, "vacancies'_and_guest_anions'_sites": [{"what": "anion vacancy", "bonded_sites": ["Hf", "Hf", "Zn"], "nearest_dopant_A": 2.2, "nearest_vacancy_A": 2.8}, {"what": "anion vacancy", "bonded_sites": ["Hf", "Zn", "Zr"], "nearest_dopant_A": 2.0, "nearest_vacancy_A": 3.0}, {"what": "anion vacancy", "bonded_sites": ["Hf", "Hf", "Zn", "Zn"], "nearest_dopant_A": 2.1, "nearest_vacancy_A": 2.8}], "effective_polar_frequency_per_cm": 284, "ions'_part_of_the_permittivity_33": {"linear": 23.6, "between fields of ±1 MV/cm": 33.3}, "with_the_ions_clamped": {"e33_C_per_m2": 0.53, "C33_GPa": 424}, "ions'_part_of_e33_C_per_m2": {"linear": -1.27, "between strains of ±0.5%": 0.34}}}, "tetragonal (P4₂/nmc)": {"mean_static_permittivity": {"r²SCAN+rVV10": 25.3, "r²SCAN": 26.6, "PBEsol": 27.1, "LDA": 25.5, "HSE06": 25.7}, "static_permittivity's_principal_values": {"r²SCAN+rVV10": [23.4, 24.8, 27.7], "r²SCAN": [24.1, 27.0, 28.6], "PBEsol": [24.6, 27.2, 29.4], "LDA": [24.7, 24.7, 27.2], "HSE06": [22.6, 26.8, 27.6]}, "mean_optical_permittivity": {"r²SCAN+rVV10": 4.8, "r²SCAN": 4.77, "PBEsol": 5.21, "LDA": 5.22, "HSE06": 4.45}, "Hill_bulk_and_shear_moduli_GPa": {"r²SCAN+rVV10": [202, 84]}, "gap_eV": {"r²SCAN+rVV10": 4.23, "r²SCAN": 4.25, "PBEsol": 3.74, "LDA": 3.72, "HSE06": 5.49}, "lattice_constants_A": {"r²SCAN+rVV10": [5.123, 5.061, 5.108], "r²SCAN": [5.14, 5.077, 5.123], "PBEsol": [5.119, 5.059, 5.106], "LDA": [5.071, 5.012, 5.061], "HSE06": [5.132, 5.075, 5.117]}, "share_of_Hf_and_Zr_with_eight_bonds_of_those_that_vacancies_allow": {"r²SCAN+rVV10": 0.39, "r²SCAN": 0.39, "PBEsol": 0.39, "LDA": 0.39, "HSE06": 0.39}, "what_explains_them_in_r²SCAN+rVV10": {"volume_per_cation_site_A3": 33.11, "density_g_per_cm3": 7.898, "by_element": {"Zn": {"coordination": 4.1, "bond_A": 2.015, "bader_charge_e": 1.36, "mean_born_charge_e": 2.36, "shift_against_O_pm_per_MV_per_cm": 0.91}, "Hf": {"coordination": 6.6, "bond_A": 2.129, "bader_charge_e": 2.73, "mean_born_charge_e": 5.2, "shift_against_O_pm_per_MV_per_cm": 0.84}, "Zr": {"coordination": 6.6, "bond_A": 2.143, "bader_charge_e": 2.69, "mean_born_charge_e": 5.28, "shift_against_O_pm_per_MV_per_cm": 0.88}, "O": {"coordination": 3.4, "bond_A": 2.132, "bader_charge_e": -1.35, "mean_born_charge_e": -2.61}}, "largest_shear_stress_that_the_held_shape_leaves_GPa": 1.6, "anions'_mean_tetragonal_shift_along_a_b_c_A": [0.21, 0.04, 0.07], "vacancies'_and_guest_anions'_sites": [{"what": "anion vacancy", "bonded_sites": ["Hf", "Zn", "Zr", "Zr"], "nearest_dopant_A": 2.1, "nearest_vacancy_A": 5.7}, {"what": "anion vacancy", "bonded_sites": ["Hf", "Zn", "Zr", "Zr"], "nearest_dopant_A": 2.1, "nearest_vacancy_A": 3.2}, {"what": "anion vacancy", "bonded_sites": ["Hf", "Hf", "Zn", "Zr"], "nearest_dopant_A": 2.1, "nearest_vacancy_A": 3.2}], "effective_polar_frequency_per_cm": 281, "ions'_part_of_the_permittivity_33": {"linear": 21.4, "between fields of ±1 MV/cm": 21.4}}}, "monoclinic (P2₁/c)": {"mean_static_permittivity": {"r²SCAN+rVV10": 18.3, "r²SCAN": 18.7, "PBEsol": 19.2, "LDA": 18.2, "HSE06": 18.1}, "static_permittivity's_principal_values": {"r²SCAN+rVV10": [15.9, 19.1, 19.8], "r²SCAN": [16.2, 19.7, 20.2], "PBEsol": [16.7, 20.3, 20.8], "LDA": [15.8, 19.1, 19.7], "HSE06": [15.9, 19.0, 19.3]}, "mean_optical_permittivity": {"r²SCAN+rVV10": 4.6, "r²SCAN": 4.57, "PBEsol": 4.99, "LDA": 4.99, "HSE06": 4.26}, "Hill_bulk_and_shear_moduli_GPa": {"r²SCAN+rVV10": [196, 84]}, "gap_eV": {"r²SCAN+rVV10": 4.05, "r²SCAN": 4.12, "PBEsol": 3.62, "LDA": 3.57, "HSE06": 5.26}, "lattice_constants_A": {"r²SCAN+rVV10": [5.299, 5.137, 5.152], "r²SCAN": [5.315, 5.153, 5.164], "PBEsol": [5.292, 5.134, 5.153], "LDA": [5.245, 5.091, 5.113], "HSE06": [5.308, 5.154, 5.157]}, "what_explains_them_in_r²SCAN+rVV10": {"angles_deg": [90.0, 90.0, 99.3], "volume_per_cation_site_A3": 34.6, "density_g_per_cm3": 7.559, "by_element": {"Zn": {"coordination": 4.7, "bond_A": 2.061, "bader_charge_e": 1.37, "mean_born_charge_e": 2.41, "shift_against_O_pm_per_MV_per_cm": 0.79}, "Hf": {"coordination": 6.5, "bond_A": 2.11, "bader_charge_e": 2.71, "mean_born_charge_e": 5.08, "shift_against_O_pm_per_MV_per_cm": 0.52}, "Zr": {"coordination": 6.5, "bond_A": 2.134, "bader_charge_e": 2.68, "mean_born_charge_e": 5.19, "shift_against_O_pm_per_MV_per_cm": 0.59}, "O": {"coordination": 3.4, "bond_A": 2.12, "bader_charge_e": -1.35, "mean_born_charge_e": -2.56}}, "largest_shear_stress_that_the_held_shape_leaves_GPa": 0.6, "vacancies'_and_guest_anions'_sites": [{"what": "anion vacancy", "bonded_sites": ["Hf", "Zn", "Zr"], "nearest_dopant_A": 2.0, "nearest_vacancy_A": 2.8}, {"what": "anion vacancy", "bonded_sites": ["Hf", "Hf", "Zn"], "nearest_dopant_A": 2.1, "nearest_vacancy_A": 6.2}, {"what": "anion vacancy", "bonded_sites": ["Hf", "Zn", "Zr"], "nearest_dopant_A": 2.1, "nearest_vacancy_A": 2.8}], "effective_polar_frequency_per_cm": 337, "ions'_part_of_the_permittivity_33": {"linear": 14.4, "between fields of ±1 MV/cm": 14.4}}}}, "changes": {"from": "Hf0.5Zr0.5O2, stress-free", "the polar phase's mean static permittivity": {"r²SCAN+rVV10": 1.9, "r²SCAN": 1.5, "PBEsol": 1.7, "LDA": 2.9, "HSE06": 1.8, "methods_agree_on_the_sign": "yes"}, "the polar phase's e33, in C/m²": {"r²SCAN+rVV10": 0.77, "r²SCAN": 0.61, "PBEsol": 0.53, "LDA": 0.48, "HSE06": 0.63, "methods_agree_on_the_sign": "yes"}, "the polar phase's d33 with its plane clamped, in pm/V": {"r²SCAN+rVV10": 1.78, "r²SCAN": 1.37, "PBEsol": 1.19, "LDA": 1.08, "HSE06": 1.38, "methods_agree_on_the_sign": "yes"}, "the tetragonal phase's mean static permittivity": {"r²SCAN+rVV10": -34.9, "r²SCAN": -50.7, "PBEsol": -36.3, "LDA": -20.7, "HSE06": -37.2, "methods_agree_on_the_sign": "yes"}, "the monoclinic phase's mean static permittivity": {"r²SCAN+rVV10": -0.2, "r²SCAN": -0.1, "PBEsol": -0.2, "LDA": -0.3, "HSE06": 0.0, "methods_agree_on_the_sign": "too close to tell"}}, "r²SCAN+rVV10_structure_of_the_polar_phase": {"cell_A": [[10.412, 0.0, 0.0], [0.0, 10.083, 0.0], [0.0, 0.0, 10.146]], "fractional_positions": {"Zn": "0.9834 0.0128 0.9762; 0.7744 0.4700 0.7690; 0.4823 0.5051 0.4926", "Hf": "0.9817 0.9915 0.5082; 0.0165 0.7624 0.2549; 0.9967 0.4840 0.4945; 0.0169 0.2596 0.7472; 0.7243 0.7747 0.4934; 0.7450 0.2488 0.4837; 0.4969 0.7513 0.7291; 0.5147 0.7572 0.2463; 0.4869 0.4904 0.0034; 0.5076 0.2542 0.7552; 0.2663 0.9899 0.2476; 0.2306 0.7590 0.0038; 0.2288 0.7607 0.5048; 0.2319 0.2559 0.0019", "Zr": "0.0084 0.7577 0.7626; 0.9828 0.4869 0.0015; 0.0198 0.2491 0.2436; 0.7620 0.9856 0.7510; 0.7734 0.9913 0.2442; 0.7482 0.7601 0.0113; 0.7644 0.4922 0.2582; 0.7362 0.2527 0.0041; 0.4881 0.9874 0.9956; 0.4795 0.0041 0.5006; 0.5137 0.2660 0.2556; 0.2557 0.9890 0.7592; 0.2737 0.4930 0.7528; 0.2676 0.4944 0.2495; 0.2410 0.2630 0.4980", "O": "0.8625 0.8608 0.8779; 0.8707 0.8376 0.6254; 0.8687 0.8610 0.3792; 0.8792 0.8453 0.1350; 0.8970 0.6023 0.8341; 0.9198 0.6015 0.3503; 0.8186 0.5880 0.0838; 0.8780 0.3347 0.8786; 0.8636 0.3810 0.6181; 0.8748 0.3553 0.3718; 0.8832 0.3576 0.1277; 0.9335 0.0843 0.7852; 0.8067 0.0776 0.5624; 0.9324 0.0923 0.3295; 0.8224 0.0914 0.0718; 0.6153 0.8496 0.8642; 0.6182 0.8998 0.6185; 0.6156 0.8975 0.3724; 0.6359 0.8964 0.1192; 0.6206 0.6389 0.6077; 0.6789 0.6625 0.3286; 0.5757 0.6549 0.0727; 0.6194 0.3965 0.8586; 0.6234 0.3966 0.3970; 0.6325 0.3938 0.1284; 0.6738 0.1448 0.8312; 0.5739 0.1826 0.5746; 0.6857 0.1639 0.3136; 0.5640 0.1587 0.0713; 0.3606 0.8522 0.8726; 0.3752 0.8672 0.6228; 0.3648 0.8575 0.3768; 0.3888 0.8551 0.1222; 0.4414 0.5930 0.8326; 0.3386 0.6187 0.5945; 0.4313 0.5956 0.3173; 0.3214 0.5910 0.0707; 0.3690 0.3537 0.8774; 0.3947 0.3662 0.6278; 0.3655 0.3573 0.3709; 0.3836 0.3541 0.1237; 0.4304 0.0859 0.8186; 0.3167 0.0981 0.5763; 0.4355 0.0934 0.3222; 0.3188 0.0850 0.0664; 0.1138 0.8942 0.8845; 0.1244 0.8935 0.6309; 0.1145 0.8971 0.3828; 0.1436 0.8774 0.1406; 0.1731 0.6550 0.8292; 0.0606 0.6523 0.5825; 0.1761 0.6529 0.3387; 0.0674 0.6508 0.0832; 0.1187 0.3975 0.8729; 0.1390 0.3963 0.6240; 0.1186 0.3929 0.3717; 0.1356 0.3922 0.1234; 0.1802 0.1646 0.8190; 0.0591 0.1704 0.5611; 0.1879 0.1579 0.3196; 0.0719 0.1569 0.0704"}}, "notes_on_the_results": {"doubts": ["The polar phase's ions don't respond linearly to fields of ±1 MV/cm in r²SCAN+rVV10, so its linear values may hold only for much smaller ones.", "The polar phase's ions don't respond linearly to strains of ±0.5% in r²SCAN+rVV10, so its linear values may hold only for much smaller ones.", "In every method the tetragonal cell has distorted with the cell's own period, and only 39% of the Hf and Zr that could have eight bonds keep them. That can halve its permittivity."]}, "run_times": ["one phase's search with PET-MAD, and its r²SCAN+rVV10 relaxations in our DFT code, 6 runs (93 atoms): 658 to 6,048 s each on 8 vCPUs (AMD EPYC).", "r²SCAN+rVV10 relaxations and responses to fields and strains, for 3 phases, in our DFT code (93 atoms): 3,948 s on 16 vCPUs (AMD EPYC).", "the phases relaxed again in r²SCAN, in our DFT code, with steps from PET-MAD (93 atoms): 234 s on 8 vCPUs (AMD EPYC).", "r²SCAN relaxations and responses to fields and strains, for 3 phases, in our DFT code (93 atoms): 4,165 s on 16 vCPUs (Intel Xeon).", "the phases relaxed again in PBEsol, in our DFT code, with steps from PET-MAD (93 atoms): 163 s on 8 vCPUs (AMD EPYC).", "PBEsol relaxations and responses to fields and strains, for 3 phases, in our DFT code (93 atoms): 1,000 s on 16 vCPUs (AMD EPYC).", "the phases relaxed again in LDA, in our DFT code, with steps from PET-MAD (93 atoms): 207 s on 8 vCPUs (AMD EPYC).", "LDA relaxations and responses to fields and strains, for 3 phases, in our DFT code (93 atoms): 1,416 s on 16 vCPUs (AMD EPYC).", "HSE06 relaxations and responses to fields and strains, for 3 phases, in our DFT code (93 atoms): 470 s on one H200."]}